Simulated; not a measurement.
{"formula": "IrPd2Zn8", "space_group": "Immm", "property": "plasma frequency and Fermi velocity", "method": {"name": "r²SCAN", "program": "The DFT code and BoltzTraP2 26.3.1", "known_error": "In our tests on 28 metals, its plasma frequencies missed the measured ones by 13% in the median and were mostly too high, most of all in the magnets Fe and FeSn, at 1.7 and 2.6 times the measured."}, "notes": ["BoltzTraP2 interpolated the bands from 1513 irreducible k-points. The sums over the Fermi surface are at 300 K, without spin–orbit coupling. The plasma frequency is Drude's, unscreened. All electrons are taken to have one mean free path λ, which isn't calculated. Correlations that make electrons heavier are left out."], "structure": {"cell": {"a": 4.111, "b": 6.65, "c": 11.494}, "sites": [["Ir", "2a", 0, 0, 0], ["Pd", "4i", 0, 0, 0.2941], ["Zn", "4h", 0, 0.1977, 0.5], ["Zn", "4j", 0.5, 0, 0.1487], ["Zn", "8l", 0, 0.2942, 0.1432]], "relaxed_in": "r²SCAN", "starting_structure": "a calculated one from the Alexandria database"}, "values": {"plasma_frequency_eV": 5.45, "rms_fermi_velocity_1e5_m_per_s": 7.36, "resistivity_times_mean_free_path_1e-16_ohm_m2": 13.1, "lowest_plasma_frequency_eV": 4.49, "highest_plasma_frequency_eV": 6.14, "resistivity_times_mean_free_path_along_best_axis_1e-16_ohm_m2": 11.1, "resistivity_times_mean_free_path_along_worst_axis_1e-16_ohm_m2": 17.4}, "ground_state": {"method": "r²SCAN", "program": "dft", "energy_above_hull_meV_per_atom": 26, "magnetic_order": "none"}, "notes_on_the_results": {"notes": ["The plasma frequency is 6.14 eV along a, 5.58 along b and 4.49 along c, with a root mean square of 5.45. On their own k-mesh, these sums have 0.30 states per eV and atom at the Fermi level.", "The resistivity times λ is 11.1 × 10⁻¹⁶ Ω m² along a, 12.2 along b and 17.4 along c, with a harmonic mean of 13.1."]}, "run_times": {"this_property": ["r²SCAN single point with band energies, 7 runs (11 atoms, 300 k-points): from 10 s (bands at 93 k-points) to 37 s (bands at 1,513 k-points) on 16 vCPUs (AMD EPYC), summing to 2.3 min.", "BoltzTraP2, band interpolation and Boltzmann transport, 4 runs (11 atoms): from 10 s (5 bands, 93 irreducible k-points) to 18 s (6 bands, 1,513 irreducible k-points) on 4 vCPUs (Intel Xeon), summing to 49 s.", "Together these used 41 vCPU-minutes."]}}